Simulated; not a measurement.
{"formula": "C22H23ClN2O3", "space_group": "P1", "property": "effective masses", "method": {"name": "r²SCAN+rVV10 without spin–orbit coupling or phonons, as the bare bands' conductivity masses, averaged over each edge's carriers at 300 K", "program": "The DFT code and BoltzTraP2 26.3.1"}, "notes": ["A carrier's mass is the harmonic mean over directions.", "The distance to the next band is the least at one k-point, among the states within 0.1 eV of the edge.", "A density-of-states mass gives the effective density of states at 300 K, and can lie under the conductivity mass where a band isn't parabolic.", "Values are capped at 50 mₑ. A heavier mass is only rough, and the interpolation's noise can make it far too light.", "Coordinates of k are in the reciprocal axes of the conventional cell.", "The remaining notes are on the crystal's structure and ground state.", "In a crystal of molecules, the gap in r²SCAN+rVV10 was typically 35 to 45% narrower than by G₀W₀ in our tests."], "structure": {"cell": {"a": 6.562, "b": 7.832, "c": 9.121, "alpha": 95.09, "beta": 106.12, "gamma": 93.61}, "sites": [["C", "1a", 0, 0, 0], ["C", "1a", 0.0177, 0.5258, 0.1337], ["C", "1a", 0.1408, 0.2016, 0.2925], ["C", "1a", 0.2012, 0.2691, 0.1536], ["C", "1a", 0.2078, 0.0992, 0.0465], ["C", "1a", 0.2308, 0.9192, 0.4048], ["C", "1a", 0.2588, 0.6804, 0.8206], ["C", "1a", 0.2912, 0.3387, 0.5337], ["C", "1a", 0.3174, 0.0951, 0.3751], ["C", "1a", 0.3488, 0.4597, 0.6627], ["C", "1a", 0.3879, 0.9903, 0.1283], ["C", "1a", 0.4243, 0.3553, 0.2036], ["C", "1a", 0.4187, 0.2096, 0.5196], ["C", "1a", 0.4071, 0.8118, 0.4807], ["C", "1a", 0.4924, 0.0789, 0.292], ["C", "1a", 0.5542, 0.4557, 0.762], ["C", "1a", 0.5727, 0.2582, 0.2741], ["C", "1a", 0.6259, 0.2088, 0.6094], ["C", "1a", 0.664, 0.9819, 0.3945], ["C", "1a", 0.6931, 0.3375, 0.7333], ["C", "1a", 0.7322, 0.6964, 0.4713], ["C", "1a", 0.7676, 0.0883, 0.5551], ["H", "1a", -0.0155, 0.129, 0.2498], ["H", "1a", 0.1211, 0.7523, 0.8167], ["H", "1a", 0.1691, 0.5914, 0.2058], ["H", "1a", 0.1277, 0.9391, 0.4794], ["H", "1a", 0.1316, 0.8504, 0.2961], ["H", "1a", 0.2865, 0.6026, 0.9173], ["H", "1a", 0.3232, 0.8595, 0.1316], ["H", "1a", 0.3995, 0.7695, 0.8337], ["H", "1a", 0.3409, 0.6799, 0.4772], ["H", "1a", 0.4564, 0.4861, 0.1805], ["H", "1a", 0.474, 0.861, 0.6034], ["H", "1a", 0.5043, 0.9828, 0.0634], ["H", "1a", 0.6092, 0.5511, 0.8612], ["H", "1a", 0.6565, 0.5672, 0.4662], ["H", "1a", 0.7405, 0.303, 0.3178], ["H", "1a", 0.7894, 0.9634, 0.3383], ["H", "1a", 0.8258, -0.0013, 0.6395], ["H", "1a", 0.8541, 0.3467, 0.8088], ["H", "1a", 0.8526, 0.6897, 0.4095], ["H", "1a", 0.8139, 0.7385, 0.5932], ["H", "1a", 0.9102, 0.1657, 0.5507], ["H", "1a", 0.9082, 0.5136, 0.204], ["H", "1a", 0.9511, 0.6013, 0.0399], ["O", "1a", 0.0467, 0.3622, 0.0648], ["O", "1a", 0.1193, 0.338, 0.4059], ["O", "1a", 0.2058, 0.5724, 0.6793], ["N", "1a", 0.5719, 0.808, 0.4017], ["N", "1a", 0.8381, 0.9176, 0.9664], ["Cl", "1a", 0.2531, 0.1617, 0.8711]], "relaxed_in": "r²SCAN+rVV10", "starting_structure": "a measured one from the Crystallography Open Database"}, "values": {"electron_mass_mₑ": 8.9, "electron_masses_by_direction_mₑ": {"along a": 3.1, "at 16° from [011]": "over 50", "at 15° from [01−1]": "over 50"}, "electron_density_of_states_mass_mₑ": 11, "effective_density_of_conduction_states_at_300_K_per_cm3": 9.1e+20, "conduction_bottom_at": "zone-boundary point k = (0.5, 0, 0)", "distance_to_the_next_conduction_band_eV": 0.4, "hole_mass_mₑ": 34, "hole_masses_by_direction_mₑ": {"at 12° from a": 19, "at 18° from [101]": 50, "at 13° from the normal to the ac plane": "over 50"}, "hole_density_of_states_mass_mₑ": 12, "effective_density_of_valence_states_at_300_K_per_cm3": 1.1e+21, "valence_top_at": "zone-boundary point k = (0, 0.5, −0.5)", "distance_to_the_next_valence_band_eV": 0.15}, "ground_state": {"method": "r²SCAN+rVV10", "program": "dft", "energy_above_hull_meV_per_atom": 267, "magnetic_order": "none"}, "notes_on_the_results": {"notes": ["Electrons, whose edge lies at the zone-boundary point k = (0.5, 0, 0): 3.08 mₑ along a, 110 at 16° from [011] and 320 at 15° from [01−1], with a harmonic mean of 8.89. Their density-of-states mass, with all bands and valleys, is 11.0 mₑ. At the edge's own wavevector, the next band lies 0.62 eV higher. Among the states within 0.1 eV of the edge, that vertical distance falls to about 0.40 eV.", "Holes, whose edge lies at the zone-boundary point k = (0, 0.5, −0.5): 19.2 mₑ at 12° from a, 49.5 at 18° from [101] and 60 at 13° from the normal to the ac plane, with a harmonic mean of 33.7. Their density-of-states mass, with all bands and valleys, is 12.2 mₑ. At the edge's own wavevector, the next band lies 0.24 eV lower. Among the states within 0.1 eV of the edge, that vertical distance falls to about 0.15 eV.", "The remaining notes are on the crystal's structure and ground state.", "Its volume ends 7% smaller than in the measured structure from which it began. The calculation leaves out thermal and zero-point expansion."], "on_the_method": {"known_error": "We have no test on crystals of molecules or on bands as narrow as its electrons' and holes', whose masses depend strongly on the functional, and whose real carriers often hop as small polarons."}}, "run_times": {"this_property": ["r²SCAN+rVV10 single point with band energies, 4 runs (51 atoms, 24 k-points): from 27 s (bands at 74 k-points) to 65 s (bands at 320 k-points) on 16 vCPUs (AMD EPYC), summing to 3.4 min.", "BoltzTraP2, band interpolation and Boltzmann transport (51 atoms, 4 bands, 343 irreducible k-points): 2 s on 4 vCPUs (AMD EPYC).", "Together these used 55 vCPU-minutes."]}}